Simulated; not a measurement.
{"material": "ZrO2 with Sc on 12.5% of the cation sites and Ta on 12.5% of the cation sites, stress-free", "series": ["Fluorite oxides with 4 Sc on cation sites and 4 Ta on cation sites, in a cell of 32 formula units, stress-free: the host changes", "ZrO2 with 4 X on cation sites and 4 Ta on cation sites, in a cell of 32 formula units, stress-free: the element X changes", "ZrO2 with n Sc on cation sites and n Ta on cation sites, in a cell of 32 formula units, stress-free: the number n changes"], "method": "Plane-wave PAW DFT in our DFT code, with static nuclei, in a neutral periodic cell of 32 formula units, Zr24Sc4Ta4O64. Structures were searched with the learned potential PET-MAD, which also proposed the steps, and relaxed on r²SCAN+rVV10's forces at the k-point (¼, ¼, ¼). Values in r²SCAN, PBEsol and LDA are each relaxed again in that functional, on its own lattice, and HSE06's are single points on the r²SCAN+rVV10 structures. Energies, gaps and charges are taken on four k-points that include Γ, after a search for lower electronic states, which also tries spin in the main method, and in the others if the gap is narrow. A gap is between the last filled and the first empty level there, a defect's included. The smooth cutoff is centred at 570 eV, or 510 eV in HSE06. The cell's edges are free and its angles held. The polar phase's long axis is a, its polar and spacer layers alternate along b, and its polar axis is c. Space groups are those of the pure oxides. The starting state was tested for a plateau by relaxing its atoms further, towards 0.001 eV/Å, and then its cell if they moved, and any fall of over 0.5 meV per formula unit was kept. The reversed states and any minimum on a route weren't tested so. The cations are in one fixed quasi-random arrangement. Coordinations are Hoppe's effective ones, with their weighted bond lengths. The dopants' and vacancies' sites aren't searched again in the reversed state, so it can differ in energy. Uniform reversal is a climbing elastic band on which the rows of anions along c are held in step, as is the ions' net shift along a and b. The atoms are otherwise free. A barrier is its top over the starting state. That top wasn't tested for a second unstable direction, so a lower way may lie beside it. The polarisation is half the charge that a reversal moves along c, by Berry phases. Those phases, and the images' and the reversed state's energies, are at (¼, ¼, ¼). The steepest slope is the field along c at which the band's own path would run downhill throughout. Nothing is relaxed in a field, so it only estimates the intrinsic coercive field. Real films switch by nuclei and moving walls, at lower fields. The free path holds no atoms, and its barrier depends on the cell's size. It was searched with PET-MAD, on which its way between the saddles rests. The other methods have only the saddle that is highest in the main one.", "known_errors": ["The checks against measurements give mean differences, for r²SCAN+rVV10 unless another method is named. Our marks were set beforehand. A value's is in brackets, and changes between compositions or stresses have to be within 50% of their size, with 80% going the right way.", "The polarisation by the tetragonal route, against spontaneous ones inferred from Y-doped HfO2 films: 12% off on 3 values (mark 20%). This met our marks.", "That polarisation, against √3 times the remanent one of (111) HfO2 films with Ce, Y or Zr: 2.1 times as large on 5 values (mark 20%); the changes are 46% off; 2 of 2 go the right way. This missed our marks. A remanent value counts only the part of a film that is polar and switches.", "The steepest slope of a uniform reversal's energy against its polarisation, on the route where it's least, against the coercive fields along c of (111) HfO2 films with Ce, Y or Zr: 7.7 times as large on 5 values (mark 50%). This missed our marks. Films switch by nuclei and moving walls.", "Barriers have no measured values. Other dopants weren't checked, nor the effects of vacancies or strain.", "VASP's r²SCAN+rVV10 differs by 4% on 22 barriers (of 74 meV per formula unit on average).", "In undoped crystals, on 24 barriers (of 106 meV per formula unit on average), the differences from the RPA are 5% for r²SCAN+rVV10, 7% for r²SCAN, 5% for PBEsol, 9% for LDA and 12% for HSE06.", "The free path is searched twice, the second time harder, and the lower sound one is kept. ", "Our DFT code warns that the Berry phases' mesh is coarse, but 2×2×4 k-points changed 15 polarisations by 0.3% at most.", "Another quasi-random arrangement of the dopants changed 48 uniform barriers by 11% on average, and 37 meV per formula unit at most."], "doubts": ["Some of these results are doubtful; see the notes after them."], "starting_state": {"r²SCAN+rVV10": {"a_b_c_A": [5.245, 5.027, 5.056], "volume_per_cation_site_A3": 33.32, "by_element": {"Sc": {"coordination": 6.6, "bond_A": 2.155, "bader_charge_e": 2.13}, "Zr": {"coordination": 6.7, "bond_A": 2.142, "bader_charge_e": 2.69}, "Ta": {"coordination": 6.5, "bond_A": 2.041, "bader_charge_e": 3.04}, "O": {"coordination": 3.3, "bond_A": 2.126, "bader_charge_e": -1.33}}, "mean_anion_shifts_from_fluorite_A": {"tetragonal_along_a": 0.359, "polar_along_c": 0.285, "antipolar_along_c": 0.284}}, "gap_eV": {"r²SCAN+rVV10": 4.05, "HSE06": 5.16}}, "uniform_reversal": {"by the tetragonal structure": {"motion": "The threefold oxygens go back through their fluorite sites, and the same layers end polar.", "barrier_meV_per_formula_unit": {"r²SCAN+rVV10": 51.9, "r²SCAN": 48.4, "PBEsol": 51.0, "LDA": 49.6, "HSE06": 50.5}, "polarisation_uC_per_cm2": {"r²SCAN+rVV10": 54.1, "r²SCAN": 51.8, "PBEsol": 54.9, "LDA": 57.3}, "steepest_slope_as_a_field_there_and_back_MV_per_cm": {"r²SCAN+rVV10": [10.4, 13.4], "r²SCAN": [10.9, 10.7], "PBEsol": [10.5, 13.7], "LDA": [12.0, 13.8]}, "reversed_state's_energy_meV_per_formula_unit": {"r²SCAN+rVV10": -0.5, "r²SCAN": -0.4, "PBEsol": -0.3, "LDA": -0.5}, "r²SCAN+rVV10": {"tetragonal_minimum": "yes", "anions'_mean_travel_against_the_cations_A": 0.569, "effective_charge_of_an_anion_over_that_travel_e": -1.98, "images": {"charge_switched_uC_per_cm2": [0.0, 7.5, 15.3, 23.8, 33.2, 43.6, 55.5, 66.7, 77.2, 85.1, 92.9, 100.5, 108.1], "energy_meV_per_formula_unit": [0.0, 7.4, 23.6, 38.9, 44.8, 39.9, 34.6, 43.3, 52.0, 46.5, 29.0, 8.8, -0.5], "largest_force_left_eV_per_A": 0.03}}, "top": {"r²SCAN+rVV10": {"a_b_c_A": [5.223, 5.066, 5.066], "volume_per_cation_site_A3": 33.51, "by_element": {"Sc": {"coordination": 6.1, "bond_A": 2.14, "bader_charge_e": 2.14}, "Zr": {"coordination": 6.4, "bond_A": 2.137, "bader_charge_e": 2.69}, "Ta": {"coordination": 5.2, "bond_A": 1.979, "bader_charge_e": 3.02}, "O": {"coordination": 3.1, "bond_A": 2.113, "bader_charge_e": -1.33}}, "mean_anion_shifts_from_fluorite_A": {"tetragonal_along_a": 0.312, "polar_along_c": -0.116, "antipolar_along_c": -0.086}}, "gap_eV": {"r²SCAN+rVV10": 4.21, "HSE06": 5.34}}}, "with the layers changing roles": {"motion": "The spacer layers turn polar as the polar ones turn into spacers. Halfway is the Pbcn structure, or the tetragonal one where the antipolar shift vanishes.", "barrier_meV_per_formula_unit": {"r²SCAN+rVV10": 79.3, "r²SCAN": 53.3, "PBEsol": 81.4, "HSE06": 39.9}, "HSE06_along_the_band": {"about": "The r²SCAN+rVV10 top is image 8, where the start is 0. HSE06 was run on each inner image whose r²SCAN+rVV10 energy over the start is positive and exceeds 80% of HSE06's at that top, and its highest counts as its top. Its own path wasn't relaxed.", "energy_by_image_meV_per_formula_unit": {"2": 22.2, "3": 32.9, "4": 24.1, "5": 11.0, "6": 0.4, "7": 14.5, "8": 33.4, "9": 39.9, "10": 28.4}}, "another_way": "In r²SCAN+rVV10 this band keeps an antipolar shift halfway, as the Pbcn structure does. A second band to the same state, begun by the tetragonal structure, has a barrier of 50.7 meV per formula unit. So this route's other values aren't for the lowest way to that state.", "polarisation_uC_per_cm2": {"r²SCAN+rVV10": 54.1, "r²SCAN": 51.8, "PBEsol": 54.9, "LDA": 57.4}, "steepest_slope_as_a_field_there_and_back_MV_per_cm": {"r²SCAN+rVV10": [12.9, 13.3], "r²SCAN": [11.6, 10.1], "PBEsol": [13.2, 13.4]}, "reversed_state's_energy_meV_per_formula_unit": {"r²SCAN+rVV10": 2.1, "r²SCAN": 2.5, "PBEsol": 2.1, "LDA": 1.9}, "no_field": "In LDA the band takes another way, or is too irregular for one.", "antipolar_shift_near_halfway_A": {"r²SCAN+rVV10": 0.38, "r²SCAN": 0.39, "PBEsol": 0.38, "LDA": 0.02}, "r²SCAN+rVV10": {"anions'_mean_travel_against_the_cations_A": 0.572, "effective_charge_of_an_anion_over_that_travel_e": -1.97, "images": {"charge_switched_uC_per_cm2": [0.0, 10.6, 21.8, 33.2, 43.9, 48.5, 52.9, 57.0, 64.2, 73.9, 85.1, 97.2, 108.1], "energy_meV_per_formula_unit": [0.0, 12.7, 41.1, 66.8, 75.2, 72.7, 70.1, 74.4, 79.4, 71.6, 46.2, 14.9, 2.1], "largest_force_left_eV_per_A": 0.05}}, "top": {"r²SCAN+rVV10": {"a_b_c_A": [5.526, 5.01, 5.127], "volume_per_cation_site_A3": 35.48, "by_element": {"Sc": {"coordination": 5.7, "bond_A": 2.109, "bader_charge_e": 2.14}, "Zr": {"coordination": 5.7, "bond_A": 2.094, "bader_charge_e": 2.7}, "Ta": {"coordination": 5.6, "bond_A": 1.982, "bader_charge_e": 3.04}, "O": {"coordination": 2.8, "bond_A": 2.077, "bader_charge_e": -1.33}}, "mean_anion_shifts_from_fluorite_A": {"tetragonal_along_a": 0.49, "polar_along_c": -0.065, "antipolar_along_c": 0.306}}, "gap_eV": {"r²SCAN+rVV10": 4.54, "HSE06": 5.67}}}, "across the cation planes": {"motion": "The threefold oxygens go on through a plane of cations, by the Pbcm structure. That moves charge the opposite way to the other two routes.", "barrier_meV_per_formula_unit": {"r²SCAN+rVV10": 127.3, "r²SCAN": 138.5, "PBEsol": 129.7, "LDA": 126.9, "HSE06": 158.0}, "polarisation_uC_per_cm2": {"r²SCAN+rVV10": 67.4, "r²SCAN": 68.9, "PBEsol": 67.0, "LDA": 66.6}, "steepest_slope_as_a_field_there_and_back_MV_per_cm": {"r²SCAN+rVV10": [15.4, 14.5], "r²SCAN": [16.2, 15.3], "PBEsol": [16.2, 15.1], "LDA": [16.3, 15.3]}, "reversed_state's_energy_meV_per_formula_unit": {"r²SCAN+rVV10": 0.5, "r²SCAN": 0.8, "PBEsol": 0.5, "LDA": 0.2}, "r²SCAN+rVV10": {"anions'_mean_travel_against_the_cations_A": 0.694, "effective_charge_of_an_anion_over_that_travel_e": -2.02, "images": {"charge_switched_uC_per_cm2": [0.0, 8.8, 20.1, 33.6, 49.1, 67.2, 84.5, 100.4, 114.3, 125.9, 134.7], "energy_meV_per_formula_unit": [0.0, 8.2, 36.2, 78.6, 113.8, 127.2, 114.1, 78.7, 37.2, 8.7, 0.5], "largest_force_left_eV_per_A": 0.04}}, "top": {"r²SCAN+rVV10": {"a_b_c_A": [5.26, 4.966, 4.991], "volume_per_cation_site_A3": 32.6, "by_element": {"Sc": {"coordination": 5.8, "bond_A": 2.118, "bader_charge_e": 2.12}, "Zr": {"coordination": 6.3, "bond_A": 2.132, "bader_charge_e": 2.68}, "Ta": {"coordination": 6.0, "bond_A": 2.013, "bader_charge_e": 3.01}, "O": {"coordination": 3.0, "bond_A": 2.098, "bader_charge_e": -1.32}}, "mean_anion_shifts_from_fluorite_A": {"tetragonal_along_a": 0.365, "polar_along_c": 0.62, "antipolar_along_c": 0.621}}, "gap_eV": {"r²SCAN+rVV10": 3.99, "HSE06": 5.04}}}}, "easiest_uniform_route": {"r²SCAN+rVV10": "with the layers changing roles or by the tetragonal structure (within 2 meV)", "note": "r²SCAN+rVV10 counts the second band with the layers changing roles. The other methods have only the first bands."}, "lowest_free_path_found": {"search": "PET-MAD relaxed 14 paths, towards 3 reversed states. The one that was kept, by its r²SCAN+rVV10 top, began as the route across the cation planes, taken by single rows of oxygen. It has 2 high summits in PET-MAD, of which r²SCAN+rVV10 refined 1. No path began from the second, lower band with the layers changing roles, which might have led to a lower one.", "barrier_meV_per_formula_unit": {"r²SCAN+rVV10": 39.6, "r²SCAN": 41.5, "PBEsol": 38.2, "LDA": 39.1}, "PET-MAD": {"deepest_well_on_the_way_under_both_polar_states_meV_per_formula_unit": 13}, "r²SCAN+rVV10": {"barrier_eV_per_cell": 1.27, "barrier_over_the_lowest_uniform_one": 0.78, "rows_of_oxygen_at_the_top": {"under a fifth of the way": 0, "on their way": 1, "over four fifths of the way": 7}}, "top": {"r²SCAN+rVV10": {"a_b_c_A": [5.236, 5.008, 5.066], "volume_per_cation_site_A3": 33.21, "by_element": {"Sc": {"coordination": 6.5, "bond_A": 2.147, "bader_charge_e": 2.13}, "Zr": {"coordination": 6.7, "bond_A": 2.141, "bader_charge_e": 2.69}, "Ta": {"coordination": 6.3, "bond_A": 2.032, "bader_charge_e": 3.02}, "O": {"coordination": 3.3, "bond_A": 2.121, "bader_charge_e": -1.33}}, "mean_anion_shifts_from_fluorite_A": {"tetragonal_along_a": 0.29, "polar_along_c": 0.899, "antipolar_along_c": 0.897}}, "gap_eV": {"r²SCAN+rVV10": 4.07, "HSE06": 5.17}}}, "changes": {"from": "ZrO2, stress-free", "the barrier to uniform reversal by the tetragonal structure, in meV per formula unit": {"r²SCAN+rVV10": 9.7, "r²SCAN": 7.6, "PBEsol": 9.5, "LDA": 10.6, "HSE06": 9.4, "methods_agree_on_the_sign": "yes"}, "the barrier to uniform reversal with the layers changing roles, in meV per formula unit": {"r²SCAN+rVV10": -29.8, "r²SCAN": -25.9, "PBEsol": -26.6, "HSE06": -19.6, "methods_agree_on_the_sign": "yes among these, but there is no value in LDA", "note": "The other case's record lists a doubt on this."}, "the barrier to uniform reversal across the cation planes, in meV per formula unit": {"r²SCAN+rVV10": -1.8, "r²SCAN": -3.9, "PBEsol": -5.1, "LDA": -3.8, "HSE06": -5.8, "methods_agree_on_the_sign": "too close to tell"}, "the barrier on the lowest free path found, in meV per formula unit": {"r²SCAN+rVV10": -2.6, "r²SCAN": 0.7, "PBEsol": -3.4, "LDA": 0.8, "methods_agree_on_the_sign": "no", "note": "The two paths lead to different reversed states, by different routes, which the methods can rank differently. The two paths differ in kind, as only one has its rows in step at its top."}, "the polarisation that reverses by the tetragonal structure, in μC/cm²": {"r²SCAN+rVV10": 0.4, "r²SCAN": 0.1, "PBEsol": 0.4, "LDA": 0.9, "methods_agree_on_the_sign": "too close to tell"}, "the polarisation that reverses across the cation planes, in μC/cm²": {"r²SCAN+rVV10": 0.9, "r²SCAN": 1.1, "PBEsol": 0.8, "LDA": 0.5, "methods_agree_on_the_sign": "yes"}}, "r²SCAN+rVV10_structure_at_the_top_by_the_tetragonal_structure": {"cell_A": [[10.445, 0.0, 0.0], [0.0, 10.131, 0.0], [0.0, 0.0, 10.132]], "fractional_positions": {"Sc": "0.9893 0.0030 0.0296; 0.5096 0.2488 0.2774; 0.4957 0.5002 0.5196; 0.7483 0.7545 0.0252", "Zr": "0.9884 0.0012 0.5257; 0.9981 0.2409 0.2784; 0.0057 0.2433 0.7848; 0.9977 0.4990 0.0303; 0.9977 0.5020 0.5290; 0.0097 0.7530 0.2663; 0.0109 0.7491 0.7799; 0.2595 0.0074 0.2768; 0.2568 0.0048 0.7780; 0.2409 0.2402 0.0311; 0.2438 0.2429 0.5317; 0.2546 0.4954 0.7732; 0.2480 0.7448 0.0258; 0.2433 0.7528 0.5238; 0.4963 0.0097 0.0313; 0.4975 0.0040 0.5242; 0.5107 0.2493 0.7680; 0.4944 0.4995 0.0205; 0.5039 0.7513 0.2727; 0.7528 0.9952 0.2709; 0.7580 0.0025 0.7835; 0.7427 0.2474 0.0309; 0.7459 0.2474 0.5231; 0.7466 0.7492 0.5232", "Ta": "0.2601 0.4974 0.2823; 0.5048 0.7446 0.7764; 0.7500 0.5113 0.2729; 0.7604 0.5094 0.7775", "O": "0.1415 0.1149 0.1547; 0.1035 0.1239 0.4049; 0.1438 0.1169 0.6527; 0.1076 0.1155 0.9031; 0.0835 0.3559 0.1357; 0.1651 0.3720 0.3829; 0.0928 0.3649 0.6401; 0.1590 0.3626 0.8875; 0.1588 0.6104 0.1557; 0.0999 0.6177 0.3977; 0.1539 0.6185 0.6489; 0.1038 0.6166 0.9056; 0.0966 0.8539 0.1189; 0.1564 0.8678 0.3762; 0.0852 0.8578 0.6244; 0.1724 0.8524 0.8686; 0.3927 0.1392 0.1511; 0.3547 0.1322 0.4039; 0.3952 0.1361 0.6509; 0.3570 0.1254 0.9045; 0.3258 0.4037 0.1264; 0.4108 0.4008 0.3641; 0.3421 0.3919 0.6254; 0.4106 0.3838 0.8780; 0.4058 0.6415 0.1335; 0.3439 0.6361 0.3823; 0.4098 0.6476 0.6393; 0.3558 0.6343 0.8837; 0.3460 0.8921 0.1283; 0.4074 0.8858 0.3819; 0.3343 0.8982 0.6239; 0.4203 0.8811 0.8742; 0.6427 0.1149 0.1510; 0.6052 0.1297 0.4074; 0.6469 0.1114 0.6529; 0.6070 0.1285 0.9038; 0.5830 0.3551 0.1176; 0.6694 0.3731 0.3689; 0.5895 0.3526 0.6162; 0.6659 0.3779 0.8736; 0.6544 0.6073 0.1409; 0.6046 0.6216 0.3880; 0.6594 0.6076 0.6477; 0.5996 0.6199 0.8839; 0.5999 0.8667 0.1392; 0.6515 0.8734 0.3952; 0.5825 0.8504 0.6372; 0.6588 0.8625 0.8821; 0.8870 0.1347 0.1515; 0.8521 0.1159 0.4013; 0.8966 0.1382 0.6487; 0.8553 0.1343 0.9019; 0.8339 0.3876 0.1514; 0.9112 0.3648 0.4083; 0.8362 0.3929 0.6489; 0.9071 0.3852 0.8932; 0.9006 0.6236 0.1547; 0.8460 0.6126 0.3996; 0.9014 0.6346 0.6485; 0.8501 0.6276 0.8951; 0.8512 0.8805 0.1394; 0.9026 0.8672 0.3906; 0.8333 0.8924 0.6301; 0.9137 0.8877 0.8792"}}, "notes_on_the_results": {"doubts": ["In LDA the band with the layers changing roles settled on another way than in r²SCAN+rVV10, so its top (48.8 meV per formula unit) isn't counted as this route's barrier.", "The free path's top lies at 1.95 eV a cell in PET-MAD and 1.27 in r²SCAN+rVV10, where an atom has moved 0.63 Å from the path. So the search is a poor guide here, and it wasn't tested that this saddle still joins the two states."]}, "run_times": ["tighter r²SCAN+rVV10 relaxations of the phases in our DFT code, 15 runs (96 atoms): 47 to 258 s each on 8 vCPUs (AMD EPYC, Intel Xeon).", "one route's r²SCAN+rVV10 relaxations and elastic bands in our DFT code, with starts and steps from PET-MAD, 4 runs (96 atoms): 494 to 2,311 s each on 8 vCPUs (AMD EPYC, Intel Xeon).", "a search for paths with PET-MAD, and its r²SCAN+rVV10 saddles in our DFT code, 2 runs (96 atoms): 3,196 to 3,410 s each on 8 vCPUs (AMD EPYC, Intel Xeon).", "r²SCAN+rVV10 single points in our DFT code, with a search for lower electronic states and Bader charges (96 atoms): 1,827 s on 8 vCPUs (Intel Xeon).", "the phases, bands and saddle relaxed again in r²SCAN, in our DFT code, with steps from PET-MAD (96 atoms): 8,982 s on 8 vCPUs (Intel Xeon).", "tighter r²SCAN relaxations of the phases in our DFT code (96 atoms): 203 s on 8 vCPUs (Intel Xeon).", "r²SCAN single points in our DFT code, with a search for lower electronic states (96 atoms): 864 s on 8 vCPUs (Intel Xeon).", "the phases, bands and saddle relaxed again in PBEsol, in our DFT code, with steps from PET-MAD (96 atoms): 1,594 s on 8 vCPUs (Intel Xeon).", "tighter PBEsol relaxations of the phases in our DFT code (96 atoms): 409 s on 8 vCPUs (Intel Xeon).", "PBEsol single points in our DFT code, with a search for lower electronic states (96 atoms): 253 s on 8 vCPUs (Intel Xeon).", "the phases, bands and saddle relaxed again in LDA, in our DFT code, with steps from PET-MAD (96 atoms): 3,084 s on 8 vCPUs (Intel Xeon).", "tighter LDA relaxations of the phases in our DFT code (96 atoms): 141 s on 8 vCPUs (AMD EPYC).", "LDA single points in our DFT code, with a search for lower electronic states (96 atoms): 226 s on 8 vCPUs (Intel Xeon).", "HSE06 single points in our DFT code, with a search for lower electronic states (96 atoms): 2,326 s on 16 vCPUs (Intel Xeon).", "r²SCAN+rVV10 single points in our DFT code, with a search for lower electronic states and Berry phases (96 atoms): 3,060 s on 8 vCPUs (AMD EPYC).", "r²SCAN single points in our DFT code, with a search for lower electronic states and Berry phases (96 atoms): 2,415 s on 8 vCPUs (Intel Xeon).", "PBEsol single points in our DFT code, with a search for lower electronic states and Berry phases (96 atoms): 980 s on 8 vCPUs (Intel Xeon).", "LDA single points in our DFT code, with a search for lower electronic states and Berry phases (96 atoms): 390 s on 8 vCPUs (AMD EPYC).", "r²SCAN+rVV10 single points in our DFT code, with a search for lower electronic states, 2 runs (96 atoms): 225 to 262 s each on 16 vCPUs (AMD EPYC, Intel Xeon Platinum 8488C).", "r²SCAN+rVV10 single points in our DFT code, with a search for lower electronic states (96 atoms): 276 s on 8 vCPUs (Intel Xeon).", "HSE06 single points in our DFT code, with a search for lower electronic states (96 atoms): 73 s on one H100."]}